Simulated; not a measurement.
{"formula": "Zr2PdSb3", "space_group": "P-4m2", "property": "optical response and colour of a metal", "method": {"name": "r²SCAN", "program": "dft", "known_error": "In our tests on 21 metals, its reflectance near 633 nm missed the measured one by 4 percentage points in the median, but by 19 to 28 in copper, TiN and AuAl₂, and in an earlier test by 38 in VN."}, "notes": ["The spectrum is that of independent particles, without local fields or spin–orbit coupling. The free electrons' damping isn't calculated, but taken as 0.1 eV. The transitions between bands are smeared by 0.1 eV, and their lifetimes, which would smooth peaks and dips, are left out.", "A reflectance is a flat surface's at normal incidence, and the colour is that of its mirror reflection in daylight. They and ε are means over polarisations. The film is free-standing and has that mean ε, and the sunlight is AM1.5G. The sphere is far smaller than the wavelength, and a value for a range is a mean over photon energy. The dip is the lowest clear local minimum from 390 to 750 nm, and its place is only rough.", "The lowest plasmon is taken as the first energy at which ε₁ rises through zero with an ε₂ under 2, or under 5 if that zero is sharp. The strongest peak of energy loss can lie far higher. Over 8 eV ε₁ often grazes zero, so the plasmon can be many eV wide, and another zero could have counted. Its energy hasn't been tested against measurement."], "structure": {"cell": {"a": 3.949, "c": 8.665}, "sites": [["Zr", "2g", 0, 0.5, 0.2622], ["Pd", "1a", 0, 0, 0], ["Sb", "1b", 0.5, 0.5, 0], ["Sb", "2g", 0, 0.5, 0.6195]], "relaxed_in": "r²SCAN", "starting_structure": "a calculated one from the Materials Project"}, "values": {"unscreened_plasma_energy_of_free_electrons_eV": 3.89, "least_unscreened_plasma_energy_over_polarisations_eV": 1.6, "polarisation_of_plasmon_and_onset": "across c", "lowest_plasmon_eV": 16.49, "interband_onset_eV": null, "reflectance_percent": {"450 nm": 44, "550 nm": 44, "633 nm": 51, "650 nm": 54}, "permittivity_at_633_nm": {"ε1": -0.87, "ε2": 16}, "dip_in_reflectance": {"wavelength_nm": 470, "reflectance_percent": 44}, "interband_ε2": {"0.5 eV": 24, "0.75 eV": 32, "1 eV": 29, "1.25 eV": 19, "1.5 eV": 20, "2 eV": 15, "3 eV": 15, "5 eV": 10}, "plasmonic_quality_−ε1/ε2_at_633_nm": 0.05, "colour_CIELAB": {"L*": 73, "a*": 4, "b*": 1, "C*": 4}, "sunlight_absorbed_by_an_opaque_piece_percent": 46, "daylight_through_a_10_nm_film_percent": 30, "width_of_hyperbolic_range_eV": 0.1, "absorption_of_a_small_sphere_in_water_um2_per_um3": {"400 to 700 nm": 14, "700 to 1350 nm": 5.4}, "mean_interband_ε2_from_800_to_2500_nm": 25}, "ground_state": {"method": "r²SCAN", "program": "dft", "energy_above_hull_meV_per_atom": 87, "magnetic_order": "none"}, "notes_on_the_results": {"notes": ["The DFT code found the electrons' ground state again for the spectrum, with its own PAW datasets, at the structure that an earlier build had relaxed. The spectrum's ε₁ includes, at each photon energy, the part from the empty bands above those that are summed, and from the atoms' cores where their datasets allow that.", "The free electrons' plasma energy is 3.89 eV (4.6 across c and 1.6 along c). The plasmon is given for light polarised across c, where the crystal conducts best. That polarisation's ε₁ first rises through zero at 1.39 eV, but with an ε₂ of 18 that is too damped to count as a plasmon. The lowest zero that is sharp, or has little loss, is the plasmon at 16.49 eV.", "Up to 8 eV, the mean ε₂ of the transitions between bands has local peaks of 30 at 1.7 eV and 18 at 3.4 eV. For light polarised across c, the ε₂ of the transitions between bands is already over 1 at 0.3 eV, the lowest energy that is looked at, so no onset is given. A clear window, in which it stays under 1 just above the plasmon, is looked for only where the plasmon lies under 5 eV.", "At 633 nm, depending on the polarisation, it reflects 50% across c and 54% along c, a contrast of 5 points by the unrounded values.", "The absorption of a small sphere of it in water has no strong, clear peak between 0.5 and 5 eV, but rises to 51 μm² per μm³ by 5 eV. The sphere's plasmon needs ε₁ near −3.5 and a small ε₂.", "From 0.46 eV to 0.56 eV the crystal is hyperbolic: ε₁ is negative for one polarisation and positive for another, and in both larger in size than ε₂. The loss matters least at 0.49 eV, where ε is −68 + 47i across c and 24 + 16i along c. Its lower end is set by the positive ε₁, and just beyond it ε is 19 + 19i along c. Its upper end is set by the negative ε₁, and just beyond it ε is −42 + 44i across c."]}, "run_times": {"this_property": ["r²SCAN single point with independent-particle optics (6 atoms, 432 k-points, 55 empty bands, k·p interpolation between the k-points): 1.7 min on 16 vCPUs (Intel Xeon)."]}}